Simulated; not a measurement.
{"formula": "Cr2Se3", "space_group": "R-3m", "property": "relaxed structure and formation energy", "method": {"name": "r²SCAN+rVV10", "program": "dft", "known_error": "On layered crystals in our tests, it missed measured formation enthalpies by 0.08 eV per atom and volumes by 1.9% on average. Its competing phases and elements may have used any of our builds. Put on one zero, their energies agreed within 0.13 meV per atom in nine of ten, but about one magnetic run in fifty ended in another state."}, "notes": ["A learned potential took the relaxation's first steps, and DFT finished it. No distortion of lower symmetry was looked for, except any that an order of spins or orbitals brings, so the crystal may be unstable against one.", "The hull is built from a list of measured and predicted phases of these elements, in the same method. Most of those were relaxed by a learned potential and then loosely by DFT, which in a few left the potential's cell as it was.", "In our tests the cohesive energies of 22 transition metals missed by 0.4 eV per atom on average, and a compound carries its elements' errors in proportion.", "A label such as Se1 counts that element's sites, in the structure's order.", "The formation energy is relative to antiferromagnetic bcc Cr and trigonal Se.", "r²SCAN+rVV10 can choose the wrong magnetic order, or give one to a crystal that really has none."], "caution": "Some of these results are doubtful; see the notes after them.", "structure": {"cell": {"a": 3.602, "c": 27.046}, "sites": [["Cr", "6c", 0, 0, 0.3938], ["Se", "3a", 0, 0, 0], ["Se", "6c", 0, 0, 0.2236]], "relaxed_in": "r²SCAN+rVV10", "before_relaxation": {"source": "a calculated one from the Alexandria database", "space_group": "R-3m", "cell": {"a": 3.617, "c": 28.255}, "sites": [["Cr", "6c", 0, 0, 0.3923], ["Se", "3a", 0, 0, 0], ["Se", "6c", 0, 0, 0.2274]]}}, "values": {"formation_energy_eV_per_atom": -0.769, "energy_above_hull_meV_per_atom": 65, "cohesive_energy_eV_per_atom": 3.89, "band_gap_eV": 0.1, "gap_is_direct": false, "least_direct_gap_eV": 0.69, "density_g_per_cm3": 5.59, "volume_Å3_per_atom": 20.26, "magnetic_order": "ferromagnetic", "kind_of_order_is_decided_in_this_method": false, "net_moment_μB_per_formula_unit": 6.0, "dimensions_of_bonding": 2, "is_polar": false, "nearest_neighbours_Å": {"Cr–Se": 2.47}, "neighbours": {"Cr": "6 Se (3 at 2.47 and 3 at 2.65 Å) [CrSe₆ octahedron, angles 86 to 94°]", "Se1": "6 Cr at 2.65 Å", "Se2": "3 Cr at 2.47 Å"}, "shortest_distances_of_other_pairs_Å": {"Cr–Cr": 3.6}, "lowest_mixture_of_other_formulas": [{"formula": "Cr5Se8", "space_group": "C2/m", "share_of_atoms": 0.65, "formation_energy_eV_per_atom": -0.801, "structure_is_from": "the Materials Project"}, {"formula": "Cr3Se4", "space_group": "C2/m", "share_of_atoms": 0.35, "formation_energy_eV_per_atom": -0.826, "structure_is_from": "the Materials Project"}], "energy_above_that_mixture_meV_per_atom": 41}, "measured": ["Measured on Cr2Se3 (phase not stated): cohesive energy 3.47 eV per atom (heats of formation).", "Measured on Cr2Se3 (M (monoclinic, I2/m), C2/m): density 5.8 g/cm³.", "Measured on Cr2Se3 (M (monoclinic, I2/m), C2/m): density 5.84 g/cm³ (X-ray density).", "Measured on Cr2Se3 (γ): formation enthalpy -246.7 kJ/mol (298 K).", "Measured on Cr2Se3 (phase not stated): formation enthalpy -268 kJ/mol (derived from transport rate data, chemical transport rates).", "Measured on Cr2Se3 (γ): formation enthalpy -246.7 kJ/mol, or -0.51138 eV/atom (298 K).", "Measured on Cr2Se3 (R-3): volume 19.49 Å³/atom (diffraction)."], "notes_on_the_results": {"notes": ["Through its 6 Se, Cr shares edges with 9 Cr, and corners with 3 Cr (Cr–Se–Cr 180°).", "The strongest bonds, judged by their lengths, form layers, and the shortest contact between those is Se–Se at 3.71 Å.", "The crystal lies 65 meV per atom above another structure of this formula, a measured one (COD 1527062) in space group R-3. That structure has a formation energy of −0.834 eV per atom and 20.1 Å³ per atom, and is listed with 10 atoms in its primitive cell. On its own mesh of k-points, that structure's gap is zero in r²SCAN+rVV10 (a full calculation may find another magnetic order, and a gap that differs by about 1 eV).", "The magnetic order is undecided, since the lowest states are too close to rank with confidence.", "The gap depends on the order: in r²SCAN+rVV10 and on the same k-points, another state, with opposed spins and no net moment, has a gap of 0.55 eV.", "The band gap is indirect, from Γ to a point near k = (0.2, 0.2, 0). Both edges of the gap belong to the majority spin. The least direct gap within one spin lies at a point near k = (0.17, 0.17, 0). Here k is in the reciprocal axes of the conventional cell.", "Calculated moments can open a gap as narrow as this crystal's in one that is really a metal, as r²SCAN's do in TaSe₂, though a real gap may also be wider."]}, "run_times": {"relaxation_and_ground_state": ["The learned potential PET-OMat, first guess at the structure, which DFT may not use (5 atoms): 9 s on 4 vCPUs (Intel Xeon).", "r²SCAN+rVV10 single point, 8 runs: from 9 s (5 atoms, 242 k-points, light settings) to 19 s (5 atoms, 400 k-points, spin-polarised) on 4 vCPUs (Intel Xeon), summing to 1.8 min.", "r²SCAN+rVV10 single point, 6 runs (spin-polarised, light settings): from 7 s (10 atoms, 128 k-points) to 15 s (20 atoms, 64 k-points) on 16 vCPUs (Intel Xeon), summing to 64 s.", "r²SCAN+rVV10 relaxation (5 atoms, 169 k-points, spin-polarised, 7 steps): 28 s on 4 vCPUs (Intel Xeon).", "r²SCAN+rVV10 relaxation, 3 runs (spin-polarised, 5 steps): from 10 s (5 atoms, 432 k-points) to 22 s (10 atoms, 200 k-points) on 16 vCPUs (Intel Xeon), summing to 43 s.", "r²SCAN+rVV10 single point with band energies (5 atoms, 400 k-points, bands at 267 k-points, spin-polarised): 8 s on 16 vCPUs (AMD EPYC).", "r²SCAN+rVV10 single point with band energies (5 atoms, 400 k-points, bands at 48 k-points, spin-polarised): 21 s on 4 vCPUs (Intel Xeon).", "Together these used 42 vCPU-minutes."]}}